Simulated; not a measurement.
{"formula": "K3MoF6", "space_group": "Fm-3m", "property": "orbital make-up of the electronic states", "method": {"name": "r²SCAN+U (U = 2.7 eV on Mo), with Löwdin's projections of the states", "program": "our DFT code", "known_error": "In our tests on eleven compounds of Cr to Ni, VASP's U, which acts on other orbitals than our DFT code's, gave the d states 1 to 9 points more of the valence edge, in one made the lowest empty state another band's, and moved the d states' centre up by up to 0.4 eV and the anion's p down by up to 0.6 in the five where those were compared, while another choice of orbitals often changes a share by 10 to 60% of itself."}, "notes": ["Our DFT code projects the states on free atoms' orbitals, made orthogonal by Löwdin's method, and our own script averages over energy, so counts and shares are approximate.", "A shell's centre is the mean energy of the middle 80% of its filled states, over all its element's atoms, and its marks are the means around their 10% and 90% points. Its count includes its share of the bonds, so a formally empty shell has one too.", "What a shell has below the lowest energy that is counted, as in the 2s bands of N, O and F, is left out, so its count can be short.", "Energies are from the valence-band top, and states are counted down to −12 eV, or −17 for K 3p. A shell may have gaps between its marks, so its centre is a mean and needn't be a level. Weight in a distant band can pull a mark far out, and the centre too.", "The U lowers the filled states of the shell that it acts on and raises the empty ones, so these figures depend on its size.", "The shares of the highest filled and the lowest empty state are means over any states that are degenerate with them. Those within 0.3 eV can differ, since a flatter band nearby can outweigh that state.", "The remaining notes are on the crystal's structure and ground state.", "A real form can lie above another if it is made at high pressure or temperature. DFT can also misrank two forms, as r²SCAN puts rutile above anatase, and hcp Co above bcc.", "The gap in r²SCAN+U may be too narrow, but a U on Mo or W can also open a gap in a crystal that is really a metal.", "r²SCAN+U can choose the wrong magnetic order, or give one to a crystal that really has none."], "caution": "Some of these results are doubtful; see the notes after them.", "values": {"filled_shells": {"K 3p": {"electrons_per_atom": 6.0, "centre_eV": -13.1, "lower_mark_eV": -13.6, "upper_mark_eV": -11.9}, "Mo 4d": {"electrons_per_atom": 3.9, "centre_eV": -2.49, "lower_mark_eV": -5.6, "upper_mark_eV": 0.0}, "F 2p": {"electrons_per_atom": 5.7, "centre_eV": -4.24, "lower_mark_eV": -5.4, "upper_mark_eV": -3.5}}, "shares_within_0.3_eV_of_the_valence_band_top_percent": {"Mo 4d": 68, "F 2p": 29, "the rest": 3}, "shares_within_0.3_eV_of_the_conduction_band_bottom_percent": {"F 2p": 1, "the rest": 99}, "shares_of_the_highest_filled_state_percent": {"Mo 4d": 68, "F 2p": 31, "the rest": 2}, "shares_of_the_lowest_empty_state_percent": {"the rest": 100}, "other_spins_edge_below_the_valence_band_top_eV": 3.35, "other_spins_edge_above_the_conduction_band_bottom_eV": 0.16, "top_and_bottom_have_opposite_spins": false}, "structure": {"cell": {"a": 9.022}, "sites": [["K", "4a", 0, 0, 0], ["K", "8c", 0.25, 0.25, 0.25], ["Mo", "4b", 0.5, 0.5, 0.5], ["F", "24e", 0.2725, 0, 0]], "relaxed_in": "r²SCAN+U (U = 2.7 eV on Mo)", "starting_structure": "a calculated one from the Materials Project"}, "ground_state": {"method": "r²SCAN+U", "program": "our DFT code", "energy_above_hull_meV_per_atom": 55, "magnetic_order": "ferromagnetic", "kind_of_order_is_decided_in_this_method": false}, "notes_on_the_results": {"notes": ["The highest energy at which K 3p holds most of the states is −11.84 eV, and the next band begins 6.05 eV above that.", "The rest of the states lies in shells that aren't named, such as most elements' outer s, or in no orbital, as between the atoms. At the conduction-band bottom it is so large that the named shells are a poor description. Most metals' empty p shells aren't projected on, so their neighbours' counts and shares take in part of that weight.", "The remaining notes are on the crystal's structure and ground state.", "The crystal lies 55 meV per atom above another structure of this formula, one from our own calculations in space group P2_1/c.", "The magnetic order is undecided, since the lowest states are too close to rank with confidence.", "The gap depends on the order: in r²SCAN+U and on the same k-points, another state, with opposed spins and no net moment, has a gap that is 0.08 eV wider."]}, "run_times": {"this_property": ["Our DFT code, r²SCAN+U single point with density of states (10 atoms, 5×5×5 k-mesh, 11×11×11 k-mesh for the density of states, spin-polarised): 9 s on 16 vCPUs (Intel Xeon)."]}}